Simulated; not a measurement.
{"material": "amorphous Nb₀.₈Sn₀.₂O₂.₄ on GaN", "family": "amorphous insulators on GaN and silicon carbide", "design": {"channel": "GaN", "host": "Nb", "guest": "Sn", "share": 0.2, "nitrogen": 0}, "what": "one cell of amorphous Nb₀.₈Sn₀.₂O₂.₄", "formula": "Nb24Sn6O72", "method": "Quenched from the melt with the learned potential PET-MAD, which also gave the vibrations, and relaxed with its cell in r²SCAN (our DFT code). The gap with vibrations is from one snapshot, so its difference from the gap at rest is noisy. A gap is at Γ. It passes over one filled level for every 20 anions, and up to as many empty ones that are spread over fewer than ten atoms. Our DFT code is version 0.2.0, and VASP is version 6.6.1, in our patched build r10. PET-MAD gives forces in two ways, as the gradient of its energy and by a quicker direct prediction, which needn't agree with it. This cell was quenched with the gradient, and the glasses in the method's own check against measurements with the direct forces. The optical permittivity is from r²SCAN in VASP.", "check_against_measurements": {"summary": "Barriers for holes were compared with 18 photoemission values from three groups, mostly of simple oxides on GaN. A change of insulator within one group's values was 0.63 eV off, against 1.03 eV for predicting no change, but among the metal oxides alone it was hardly better than predicting no change. Barriers for electrons failed the same check (1.6 eV off, no better than no change), and oxynitrides, the interface's own dipole and the other properties are unchecked.", "properties": {"barrier for holes": {"bar": "missed, with an error in a change of 0.63 eV, where 0.5 was allowed and predicting no change gives 1.03", "least_change_taken_as_resolved": "0.65 eV"}}, "failed": {"barrier for electrons": "an error in a change of 1.63 eV, against a bar of 0.50 and 1.60 for predicting no change"}}, "known_limit": "Against 12 measured cases on GaN and SiC, ten of this method's conduction edges were within about 0.8 eV, as often high as low. MgO's was about 3 eV too low, and that of an oxide of Al and Ti 1.5 eV too high. So a change in the barrier for electrons between insulators was no better than predicting none.", "caveats": ["By our own rule, a cell is partly crystallised if its cations' strongest Bragg peak is over half a perfect crystal's. Glassy ones have 0.15 to 0.4 of it, and some lie between.", "The hybrid's gaps of these glasses can miss those of real films by about 2 eV either way. Silica's is 9.9 eV against a measured 8.9 (Afanas'ev and Stesmans, 2000), and MgO's barriers on GaN are 2.3 eV for holes and 0.1 for electrons, against a measured 1.2 and 2.8 (Supardan and colleagues, 2019)."], "quench_ps": 14.4, "partly_crystallised": false, "density_g_cm3": 4.032, "optical_permittivity_zz": 3.802, "gap_ev": {"r2scan": 3.439, "hse06": 4.472, "dielectric_dependent_pbe0": 5.355, "dielectric_dependent_pbe0_with_vibrations": 5.151}, "cations": {"Nb": {"anions_around": 5.25, "median_bond_angstrom": 1.924}, "Sn": {"anions_around": 4.833, "median_bond_angstrom": 2.002}}, "largest_force_left_ev_angstrom": 0.042, "structure_from_learned_potential": {"lattice_angstrom": [[11.891, 0.0, 0.0], [0.0, 11.891, 0.0], [0.0, 0.0, 11.891]], "sites_fractional": [["O", 0.807, 0.4835, 0.2619], ["Nb", 0.8202, 0.3345, 0.2265], ["Nb", 0.6695, 0.3831, 0.6736], ["Nb", 0.5514, 0.5348, 0.4723], ["O", 0.3683, 0.1831, 0.6105], ["O", 0.6268, 0.6813, 0.5046], ["O", 0.8842, 0.0172, 0.3455], ["Nb", 0.5717, 0.3636, 0.0298], ["Nb", 0.8248, 0.7559, 0.9878], ["O", 0.6487, 0.7482, 0.2033], ["O", 0.7406, 0.4992, 0.7561], ["O", 0.8349, 0.7449, 0.5842], ["Nb", 0.1138, 0.1213, 0.8191], ["Sn", 0.4996, 0.8029, 0.1715], ["O", 0.216, 0.5069, 0.3481], ["O", 0.3505, 0.0479, 0.2112], ["O", 0.8616, 0.1435, 0.533], ["O", 0.1859, 0.3552, 0.0487], ["Nb", 0.8876, 0.5294, 0.8096], ["O", 0.1783, 0.4775, 0.8468], ["Sn", 0.1652, 0.3842, 0.4455], ["Nb", 0.4125, 0.8891, 0.4502], ["O", 0.6195, 0.1524, 0.4967], ["O", 0.7932, 0.2895, 0.6823], ["O", 0.38, 0.3976, 0.7835], ["O", 0.4074, 0.5854, 0.4599], ["O", 0.0166, 0.0002, 0.8994], ["O", 0.6812, 0.8569, 0.719], ["O", 0.4878, 0.9049, 0.3104], ["Nb", 0.6936, 0.8107, 0.5638], ["O", 0.6548, 0.0745, 0.2877], ["O", 0.4802, 0.3722, 0.4664], ["Sn", 0.0011, 0.727, 0.5943], ["O", 0.0129, 0.6234, 0.7445], ["O", 0.5354, 0.1823, 0.0932], ["O", 0.6584, 0.7814, 0.9568], ["O", 0.339, 0.023, 0.4558], ["Nb", 0.9912, 0.9471, 0.0583], ["O", 0.9842, 0.4207, 0.6986], ["O", 0.8372, 0.9087, 0.0523], ["O", 0.5179, 0.8722, 0.5595], ["O", 0.4126, 0.3808, 0.0293], ["Nb", 0.0848, 0.2445, 0.0951], ["O", 0.299, 0.7788, 0.4427], ["O", 0.982, 0.7943, 0.9507], ["O", 0.0975, 0.5994, 0.5517], ["Nb", 0.2917, 0.6508, 0.3396], ["O", 0.4171, 0.6704, 0.253], ["O", 0.4516, 0.1727, 0.3426], ["Nb", 0.2678, 0.1194, 0.3228], ["O", 0.062, 0.2099, 0.9399], ["O", 0.1937, 0.3957, 0.608], ["Sn", 0.2356, 0.7499, 0.0648], ["O", 0.0146, 0.8246, 0.4544], ["O", 0.2011, 0.9838, 0.8065], ["O", 0.8234, 0.651, 0.098], ["O", 0.6855, 0.432, 0.5298], ["O", 0.3941, 0.7927, 0.0486], ["O", 0.2812, 0.5978, 0.686], ["Nb", 0.2808, 0.4672, 0.9735], ["O", 0.7262, 0.9358, 0.4786], ["O", 0.1832, 0.1983, 0.2102], ["O", 0.0041, 0.8645, 0.2054], ["O", 0.9682, 0.321, 0.1663], ["O", 0.6109, 0.3582, 0.8878], ["Nb", 0.5517, 0.0634, 0.9624], ["Nb", 0.5195, 0.0827, 0.2199], ["Nb", 0.1333, 0.5126, 0.6947], ["O", 0.0574, 0.8386, 0.7027], ["O", 0.0379, 0.1657, 0.6925], ["O", 0.53, 0.5101, 0.6548], ["Nb", 0.1102, 0.857, 0.8482], ["O", 0.7118, 0.3108, 0.1216], ["O", 0.6895, 0.0687, 0.9238], ["Nb", 0.0117, 0.9315, 0.3435], ["O", 0.0106, 0.3268, 0.4611], ["Nb", 0.4154, 0.5647, 0.7517], ["O", 0.5417, 0.9644, 0.1029], ["O", 0.1393, 0.0258, 0.3531], ["Nb", 0.4773, 0.2259, 0.5001], ["O", 0.5418, 0.2785, 0.6664], ["O", 0.4708, 0.1686, 0.8691], ["Nb", 0.3954, 0.2464, 0.756], ["O", 0.8263, 0.676, 0.8526], ["O", 0.4912, 0.7113, 0.7631], ["O", 0.791, 0.24, 0.3449], ["O", 0.3961, 0.5685, 0.9071], ["O", 0.2363, 0.5789, 0.0666], ["O", 0.2046, 0.7291, 0.2332], ["Sn", 0.6932, 0.5903, 0.1964], ["O", 0.5979, 0.5334, 0.326], ["O", 0.2484, 0.2069, 0.8087], ["O", 0.0086, 0.0901, 0.1162], ["Nb", 0.5779, 0.8193, 0.8301], ["Sn", 0.9439, 0.2773, 0.608], ["Nb", 0.7597, 0.0963, 0.4302], ["O", 0.2088, 0.7461, 0.8921], ["O", 0.4918, 0.942, 0.8672], ["O", 0.2632, 0.2533, 0.414], ["O", 0.1493, 0.8939, 0.0393], ["O", 0.9142, 0.4636, 0.9355], ["O", 0.611, 0.5082, 0.0769]]}, "structure_after_r2scan": {"lattice_angstrom": [[11.773, -0.036, -0.004], [-0.036, 11.895, 0.451], [-0.004, 0.451, 12.057]], "sites_fractional": [["O", 0.8041, 0.4778, 0.26], ["Nb", 0.8148, 0.3328, 0.2247], ["Nb", 0.6681, 0.3826, 0.6898], ["Nb", 0.5565, 0.5289, 0.4768], ["O", 0.3695, 0.1875, 0.612], ["O", 0.6303, 0.6764, 0.5003], ["O", 0.8904, 0.0388, 0.3578], ["Nb", 0.5642, 0.3655, 0.029], ["Nb", 0.8292, 0.747, 0.9861], ["O", 0.6527, 0.7448, 0.1924], ["O", 0.7449, 0.5064, 0.7519], ["O", 0.8369, 0.7372, 0.5877], ["Nb", 0.1079, 0.1256, 0.8184], ["Sn", 0.5027, 0.8076, 0.1758], ["O", 0.2185, 0.5045, 0.3562], ["O", 0.3524, 0.0419, 0.2079], ["O", 0.84, 0.1526, 0.5445], ["O", 0.1765, 0.3507, 0.035], ["Nb", 0.8918, 0.524, 0.8087], ["O", 0.1774, 0.4837, 0.8408], ["Sn", 0.1736, 0.372, 0.4502], ["Nb", 0.4181, 0.8923, 0.4474], ["O", 0.599, 0.1423, 0.4898], ["O", 0.7954, 0.2908, 0.7006], ["O", 0.3775, 0.4004, 0.7791], ["O", 0.4076, 0.577, 0.4672], ["O", 0.0157, 0.9986, 0.9047], ["O", 0.6879, 0.8533, 0.7123], ["O", 0.4973, 0.9049, 0.3097], ["Nb", 0.6946, 0.8024, 0.5625], ["O", 0.6558, 0.0813, 0.2867], ["O", 0.4843, 0.3615, 0.4679], ["Sn", 0.0045, 0.736, 0.6053], ["O", 0.0198, 0.6214, 0.7443], ["O", 0.5374, 0.1829, 0.0803], ["O", 0.6648, 0.7763, 0.9486], ["O", 0.3632, 0.0365, 0.4511], ["Nb", 0.9933, 0.9377, 0.0649], ["O", 0.9876, 0.4222, 0.6925], ["O", 0.8394, 0.8975, 0.0491], ["O", 0.5195, 0.8602, 0.5574], ["O", 0.4043, 0.3774, 0.0305], ["Nb", 0.0713, 0.2407, 0.0825], ["O", 0.3025, 0.7843, 0.4375], ["O", 0.9892, 0.7885, 0.9619], ["O", 0.1021, 0.6153, 0.5531], ["Nb", 0.2943, 0.6503, 0.3509], ["O", 0.4218, 0.6768, 0.2654], ["O", 0.4478, 0.1871, 0.3122], ["Nb", 0.2709, 0.1234, 0.3044], ["O", 0.0472, 0.2108, 0.9329], ["O", 0.2034, 0.3992, 0.6056], ["Sn", 0.2395, 0.7443, 0.0693], ["O", 0.0161, 0.8425, 0.4687], ["O", 0.1998, 0.9914, 0.8099], ["O", 0.8235, 0.6374, 0.0972], ["O", 0.6838, 0.4265, 0.5402], ["O", 0.3979, 0.7945, 0.0537], ["O", 0.2855, 0.6061, 0.6789], ["Nb", 0.275, 0.4696, 0.9707], ["O", 0.7282, 0.9328, 0.4764], ["O", 0.1818, 0.2032, 0.2008], ["O", 0.9954, 0.869, 0.2218], ["O", 0.9592, 0.3128, 0.1586], ["O", 0.6068, 0.3724, 0.8888], ["Nb", 0.5501, 0.064, 0.955], ["Nb", 0.5237, 0.0854, 0.2129], ["Nb", 0.1386, 0.5136, 0.6859], ["O", 0.0524, 0.8444, 0.7124], ["O", 0.0301, 0.1619, 0.6893], ["O", 0.5332, 0.5102, 0.6567], ["Nb", 0.1096, 0.8615, 0.8539], ["O", 0.7017, 0.3134, 0.1268], ["O", 0.6861, 0.089, 0.9125], ["Nb", 0.011, 0.9445, 0.3485], ["O", 0.0148, 0.3216, 0.4672], ["Nb", 0.4178, 0.566, 0.7477], ["O", 0.5475, 0.9676, 0.1015], ["O", 0.1509, 0.0236, 0.3532], ["Nb", 0.455, 0.2143, 0.478], ["O", 0.5473, 0.2764, 0.6942], ["O", 0.449, 0.1668, 0.8768], ["Nb", 0.393, 0.2512, 0.7521], ["O", 0.8396, 0.6689, 0.8584], ["O", 0.4983, 0.7101, 0.7617], ["O", 0.783, 0.2438, 0.3509], ["O", 0.3943, 0.5664, 0.9011], ["O", 0.2339, 0.5748, 0.0646], ["O", 0.2062, 0.718, 0.2341], ["Sn", 0.6861, 0.5845, 0.1932], ["O", 0.5982, 0.5336, 0.3306], ["O", 0.2368, 0.2159, 0.8029], ["O", 0.0143, 0.0822, 0.1152], ["Nb", 0.5823, 0.8192, 0.8236], ["Sn", 0.9357, 0.2809, 0.6116], ["Nb", 0.7513, 0.0995, 0.4375], ["O", 0.2139, 0.7535, 0.8988], ["O", 0.5025, 0.9438, 0.8608], ["O", 0.2737, 0.2478, 0.411], ["O", 0.1508, 0.8883, 0.0485], ["O", 0.9143, 0.4437, 0.9313], ["O", 0.5994, 0.5074, 0.0805]]}, "run_times": ["r²SCAN and HSE06 on the channel's crystal in our DFT code (4 atoms): 11 s on 16 vCPUs (Intel Xeon).", "melt and quench of the insulator on the channel with PET-MAD, 10 runs (279 atoms): 1,299 to 2,410 s each on 16 vCPUs (AMD EPYC).", "r²SCAN relaxation of the stack in our DFT code, 10 runs (369 atoms): 455 to 1,884 s each on 16 vCPUs (Intel Xeon).", "melt, quench and vibrations of the glass with PET-MAD, on its energy's gradient, 6 runs (102 atoms): 2,597 to 2,821 s each on 4 vCPUs (AMD EPYC).", "r²SCAN relaxation of the glass in our DFT code, 6 runs (102 atoms): 143 to 684 s each on 16 vCPUs (AMD EPYC).", "levels of the glass in our DFT code, once with HSE06 and twice with dielectric-dependent PBE0, 6 runs (102 atoms): 307 to 449 s each on 16 vCPUs (AMD EPYC, Intel Xeon)."]}